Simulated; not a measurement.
{"material": "amorphous SiO₂/largely crystalline HfO₂ with an oxide layer of 75% Ge and 25% Zr", "family": "dipole layers between amorphous silica and largely crystalline hafnia", "design": {"dopant": "Zr", "codopant": "Ge", "share": 75}, "added_cations_1e14_per_cm2": {"Ge": 5.44, "Zr": 1.81}, "method": "Learned potentials made this structure. NEP89 quenched the two films, and PET-MAD relaxed them, and then, with every mass set to 25 u, melted the middle of the stack at 5000 K, held it at 3200 K for 4.5 ps, cooled it to 1400 K in 9 ps and then to 100 K, and relaxed it. r²SCAN at 500 eV (PAW, Γ point, dipole correction) then relaxed it for up to 12 steps, towards 0.12 eV/Å. Atoms tagged 0 stayed where the potentials put them, and those tagged 2 moved as one body. The undoped stacks' and crystalline oxides' values were calculated beforehand in the DFT code, with the same PAW files. A threshold shift is the vacuum step of a blank, which is the same stack with a layer of HfO₂, less this stack's.", "check_against_measurements": "This method missed its check: for six elements, differences between mean shifts were 0.32 V off, where 0.25 was allowed and predicting no change gives 0.44. That supports a large change's direction, and not its size. The other quantities are unchecked. No measured shift was compared for Ge. No measured shift was compared for Zr.", "limits": "There is no silicon channel, gate metal or fixed charge, and the layer was put at the interface by hand. The potentials have no explicit long-range electrostatics. PET-MAD's energies favour large dipoles more than r²SCAN's do, so it probably exaggerates differences between layers. The slab's free faces can set its gap. The melt's height is fixed by an assumed volume for each oxide, which the added thickness mostly repeats.", "note": "This is one small glass. Its step scatters from glass to glass by 0.6 to 1.2 V, depending on the layer, so only the mean of many is a prediction. A state's shares are as the DFT code divides it among the atoms, and another division would give other shares.", "zero_of_the_shifts": "The blank only adds HfO₂ to HfO₂, which should shift nothing, yet its vacuum step lies 0.26 ± 0.05 V from that of the stack with no layer, for an unknown cause. So the zero of these shifts is unsure by about that much, and those from the blank were mostly more negative than the measured ones. This layer's mean shift is negative from the blank and positive from the stack with no layer, so the calculation doesn't show which way it moves a threshold.", "threshold_shift_of_all_cells_V": {"mean": -0.076, "standard_error": 0.07, "cells": 124, "mean_from_the_stack_with_no_layer": 0.179}, "r2SCAN": {"vacuum_step_hafnia_less_silica_eV": -2.592, "slab_gap_eV": 3.914, "highest_filled_state_shares": {"Si": 0.04, "O": 0.96, "Hf": 0.0, "Ge": 0.0, "Zr": 0.0}, "lowest_empty_state_shares": {"Si": 0.01, "O": 0.58, "Hf": 0.09, "Ge": 0.27, "Zr": 0.05}, "threshold_shift_V": 0.797, "largest_force_left_eV_per_angstrom": 0.089, "dopants": {"Ge": {"effective_coordination_number": 3.93, "oxygen_bond_angstrom": 1.753, "share_of_its_oxygens_on_Si": 0.3, "share_of_its_oxygens_on_Hf": 0.4}, "Zr": {"effective_coordination_number": 4.51, "oxygen_bond_angstrom": 2.038, "share_of_its_oxygens_on_Si": 0.09, "share_of_its_oxygens_on_Hf": 0.55}}, "Si_O_Si_bridges": 44, "oxygens_on_one_Si": 8, "O_O_bonds": 0}, "structure_from_the_learned_potentials": {"cell_angstrom": [10.5, 10.5, 29.0], "elements": "Si O O Si O O Si O O O O O O O O O O O Si Si O Si O O O O Si Si O O Si O O Si Si O Si O Si Si O O O O Si Si O O O O O O O Si Si O O O Si Si Si O O Si O O O Si O O O Si O O O O Hf O O O O Hf O O O O Hf O O O O O O Hf O Hf O O Hf O O O O Hf Hf Hf Hf Hf O Hf Hf Hf Hf O Hf Hf Hf O Hf O O O O Hf O Hf O O O O O O O O O O Hf O O Hf O Hf O O O O O O Ge O O O Zr O O O O O O O Ge Ge Ge O Ge Ge O Zr", "tags": "001001101000110110010000100110111011001001111000011011011100100101110101111211211112112222121222212212221121211121221122111221112212122211222112111111111111111111111111", "positions_angstrom": [[9.808, 4.388, 5.984], [6.827, 3.411, 7.777], [10.159, 5.334, 14.224], [0.954, 9.727, 6.431], [6.502, 7.398, 5.435], [4.855, 6.874, 9.969], [2.952, 4.472, 9.15], [2.878, 5.903, 8.339], [8.61, 7.516, 9.766], [0.759, 0.532, 5.445], [5.803, 4.938, 5.987], [9.678, 7.114, 7.439], [4.751, 3.546, 12.489], [5.708, 8.264, 12.274], [9.866, 4.404, 7.598], [3.03, 8.411, 9.061], [2.718, 2.153, 11.509], [4.779, 7.23, 7.272], [6.358, 0.833, 6.419], [8.449, 0.538, 10.985], [8.28, 4.0, 5.589], [10.03, 7.358, 5.876], [0.396, 3.266, 5.491], [7.738, 0.859, 7.318], [6.795, 4.103, 10.169], [0.888, 8.255, 5.75], [6.811, 3.658, 6.181], [9.998, 7.072, 10.519], [1.877, 10.172, 10.836], [4.859, 0.7, 7.135], [10.488, 4.3, 9.058], [3.042, 7.87, 11.586], [4.032, 2.156, 17.645], [3.263, 0.778, 7.569], [5.843, 3.292, 9.095], [3.128, 4.651, 10.761], [3.914, 7.117, 8.615], [10.159, 9.804, 7.453], [5.778, 0.818, 11.164], [6.037, 6.415, 6.63], [4.265, 3.652, 8.596], [7.941, 5.505, 18.024], [5.691, 1.884, 9.907], [1.513, 3.754, 8.938], [4.565, 7.282, 11.542], [0.844, 1.93, 6.296], [7.196, 6.24, 7.789], [6.655, 10.052, 5.438], [10.175, 5.834, 5.309], [5.95, 1.332, 12.713], [9.447, 3.372, 9.846], [2.39, 1.992, 6.859], [0.681, 8.091, 10.222], [3.0, 0.807, 10.679], [7.415, 8.677, 5.832], [9.271, 10.393, 12.2], [8.103, 2.076, 11.422], [3.128, 1.106, 9.114], [9.21, 0.554, 7.965], [8.287, 7.394, 8.207], [3.191, 3.639, 12.038], [6.299, 2.237, 5.574], [8.869, 8.301, 5.188], [2.167, 8.627, 10.442], [10.222, 1.77, 7.495], [7.062, 3.397, 14.032], [7.001, 10.331, 10.833], [5.642, 2.697, 13.518], [7.6, 8.695, 7.474], [9.172, 0.436, 9.558], [2.43, 9.941, 7.099], [8.196, 3.589, 10.847], [6.262, 0.122, 20.187], [8.394, 3.212, 19.144], [6.015, 2.51, 19.566], [6.24, 8.953, 23.801], [6.423, 4.085, 18.429], [2.785, 7.775, 20.074], [2.742, 8.956, 23.803], [8.19, 0.614, 17.859], [0.606, 2.966, 18.654], [9.857, 9.674, 18.127], [9.693, 7.11, 12.102], [4.486, 6.551, 21.798], [1.004, 5.403, 18.066], [2.683, 8.934, 16.423], [4.485, 2.553, 23.375], [9.738, 6.514, 23.76], [0.988, 9.275, 21.99], [2.738, 3.701, 23.812], [9.382, 3.618, 16.182], [6.236, 1.26, 23.746], [5.352, 7.584, 15.22], [2.739, 10.39, 22.269], [0.981, 1.305, 21.79], [6.24, 10.391, 22.273], [4.484, 1.3, 21.789], [10.38, 10.011, 16.06], [9.74, 10.395, 22.276], [9.74, 8.958, 23.807], [2.615, 0.997, 15.497], [4.489, 9.273, 21.984], [7.989, 1.304, 21.793], [4.49, 7.807, 23.379], [1.186, 1.42, 19.73], [7.8, 1.381, 19.725], [0.986, 2.553, 23.38], [0.89, 3.833, 14.658], [6.233, 3.702, 23.802], [1.097, 6.59, 19.688], [7.842, 6.794, 19.613], [9.721, 4.359, 18.127], [7.991, 7.807, 23.38], [3.808, 7.389, 17.866], [6.237, 5.141, 22.279], [2.737, 5.142, 22.285], [4.418, 6.478, 19.563], [1.194, 0.146, 18.197], [0.989, 7.809, 23.385], [9.736, 1.262, 23.75], [6.245, 5.378, 20.164], [2.889, 2.535, 19.747], [0.012, 2.161, 14.062], [9.738, 5.144, 22.286], [7.992, 6.553, 21.798], [2.633, 9.074, 18.524], [6.105, 7.552, 18.798], [9.725, 5.625, 20.026], [7.989, 4.027, 21.992], [7.993, 9.276, 21.987], [2.675, 5.248, 20.05], [2.739, 6.514, 23.756], [9.738, 0.418, 19.976], [2.734, 1.26, 23.74], [0.988, 4.028, 21.998], [6.242, 6.511, 23.75], [4.485, 1.13, 19.548], [5.509, 0.18, 16.081], [4.484, 4.024, 21.987], [7.987, 2.555, 23.38], [9.736, 3.704, 23.812], [2.603, 3.909, 18.185], [2.75, 0.021, 20.173], [0.984, 6.556, 21.802], [4.36, 0.069, 11.153], [6.75, 2.98, 16.78], [4.763, 6.115, 12.706], [2.008, 3.763, 16.286], [1.679, 9.987, 15.545], [8.121, 1.114, 15.161], [4.745, 2.523, 14.844], [0.002, 5.668, 9.915], [5.324, 8.454, 17.007], [8.778, 8.419, 19.213], [2.209, 4.057, 13.23], [1.182, 9.87, 13.882], [0.724, 8.165, 18.48], [7.552, 6.516, 13.931], [7.406, 8.962, 16.598], [8.544, 4.621, 12.006], [7.274, 0.159, 16.402], [4.191, 1.454, 16.066], [8.966, 5.888, 13.109], [4.457, 9.992, 18.29], [7.914, 2.938, 15.497], [5.924, 7.118, 13.648], [4.517, 4.818, 18.249], [9.964, 0.334, 13.973]]}, "structure_after_r2SCAN": {"cell_angstrom": [10.5, 10.5, 29.0], "elements": "Si O O Si O O Si O O O O O O O O O O O Si Si O Si O O O O Si Si O O Si O O Si Si O Si O Si Si O O O O Si Si O O O O O O O Si Si O O O Si Si Si O O Si O O O Si O O O Si O O O O Hf O O O O Hf O O O O Hf O O O O O O Hf O Hf O O Hf O O O O Hf Hf Hf Hf Hf O Hf Hf Hf Hf O Hf Hf Hf O Hf O O O O Hf O Hf O O O O O O O O O O Hf O O Hf O Hf O O O O O O Ge O O O Zr O O O O O O O Ge Ge Ge O Ge Ge O Zr", "tags": "001001101000110110010000100110111011001001111000011011011100100101110101111211211112112222121222212212221121211121221122111221112212122211222112111111111111111111111111", "positions_angstrom": [[9.808, 4.388, 5.984], [6.827, 3.411, 7.777], [10.022, 5.134, 14.325], [0.954, 9.727, 6.431], [6.502, 7.398, 5.435], [4.852, 6.862, 9.958], [2.93, 4.453, 9.13], [2.878, 5.903, 8.339], [8.586, 7.472, 9.777], [0.759, 0.532, 5.445], [5.803, 4.938, 5.987], [9.678, 7.114, 7.439], [4.559, 3.419, 12.574], [5.65, 8.165, 12.333], [9.866, 4.404, 7.598], [2.986, 8.377, 9.064], [2.629, 2.033, 11.494], [4.779, 7.23, 7.272], [6.358, 0.833, 6.419], [8.347, 0.347, 10.9], [8.28, 4.0, 5.589], [10.03, 7.358, 5.876], [0.396, 3.266, 5.491], [7.738, 0.859, 7.318], [6.786, 3.975, 10.217], [0.888, 8.255, 5.75], [6.811, 3.658, 6.181], [9.937, 6.964, 10.55], [1.778, 10.088, 10.799], [4.859, 0.7, 7.135], [10.452, 4.218, 9.059], [3.007, 7.801, 11.582], [3.986, 1.66, 17.508], [3.263, 0.778, 7.569], [5.833, 3.255, 9.076], [3.068, 4.568, 10.755], [3.914, 7.117, 8.615], [10.159, 9.804, 7.453], [5.685, 0.683, 10.978], [6.037, 6.415, 6.63], [4.265, 3.652, 8.596], [7.55, 4.826, 17.869], [5.637, 1.804, 9.791], [1.495, 3.73, 8.912], [4.525, 7.219, 11.53], [0.844, 1.93, 6.296], [7.196, 6.24, 7.789], [6.655, 10.052, 5.438], [10.175, 5.834, 5.309], [5.843, 1.176, 12.521], [9.425, 3.247, 9.827], [2.39, 1.992, 6.859], [0.645, 7.955, 10.278], [2.901, 0.713, 10.631], [7.415, 8.677, 5.832], [9.074, 10.045, 12.078], [8.075, 1.877, 11.392], [3.048, 1.112, 9.098], [9.21, 0.554, 7.965], [8.287, 7.394, 8.207], [3.043, 3.531, 12.011], [6.299, 2.237, 5.574], [8.869, 8.301, 5.188], [2.112, 8.542, 10.443], [10.222, 1.77, 7.495], [6.816, 3.127, 14.01], [6.894, 10.191, 10.62], [5.43, 2.413, 13.449], [7.6, 8.695, 7.474], [9.18, 0.355, 9.542], [2.43, 9.941, 7.099], [8.188, 3.404, 10.857], [5.926, -0.552, 19.962], [8.043, 2.582, 19.051], [5.692, 1.87, 19.503], [5.886, 8.267, 23.609], [6.025, 3.388, 18.271], [2.448, 7.112, 19.799], [2.387, 8.27, 23.611], [8.031, 0.162, 17.679], [0.26, 2.304, 18.487], [9.448, 8.954, 17.858], [9.616, 6.921, 12.132], [4.132, 5.864, 21.606], [0.67, 4.752, 17.908], [2.169, 8.161, 16.196], [4.13, 1.866, 23.183], [9.384, 5.828, 23.568], [0.634, 8.589, 21.797], [2.384, 3.015, 23.62], [9.16, 3.147, 16.03], [5.881, 0.574, 23.553], [5.262, 7.258, 15.196], [2.384, 9.704, 22.077], [0.626, 0.619, 21.598], [5.886, 9.705, 22.08], [4.13, 0.614, 21.597], [10.092, 9.514, 15.789], [9.385, 9.708, 22.083], [9.386, 8.272, 23.615], [2.493, 0.314, 15.565], [4.135, 8.587, 21.792], [7.634, 0.618, 21.601], [4.136, 7.12, 23.187], [0.803, 0.702, 19.51], [7.479, 0.737, 19.562], [0.631, 1.866, 23.188], [0.683, 3.523, 14.547], [5.879, 3.015, 23.61], [0.744, 5.954, 19.499], [7.522, 6.086, 19.466], [9.379, 3.702, 18.024], [7.637, 7.121, 23.188], [3.654, 6.874, 17.646], [5.882, 4.455, 22.086], [2.383, 4.456, 22.093], [4.094, 5.868, 19.36], [0.804, -0.532, 17.975], [0.635, 7.123, 23.192], [9.382, 0.576, 23.558], [5.88, 4.715, 19.982], [2.529, 1.83, 19.498], [-0.144, 1.872, 13.862], [9.384, 4.458, 22.094], [7.637, 5.867, 21.605], [2.274, 8.413, 18.233], [5.829, 7.01, 18.795], [9.392, 4.939, 19.863], [7.635, 3.341, 21.8], [7.638, 8.589, 21.795], [2.337, 4.6, 19.881], [2.384, 5.828, 23.564], [9.383, -0.303, 19.822], [2.38, 0.573, 23.548], [0.633, 3.342, 21.805], [5.887, 5.825, 23.558], [4.147, 0.499, 19.366], [5.428, -0.377, 15.981], [4.129, 3.338, 21.795], [7.632, 1.869, 23.187], [9.381, 3.018, 23.62], [2.273, 3.283, 18.035], [2.402, -0.659, 19.965], [0.63, 5.869, 21.61], [4.271, -0.072, 10.995], [6.554, 2.329, 16.644], [4.71, 5.977, 12.608], [1.799, 3.166, 16.129], [1.406, 9.417, 15.362], [7.948, 0.69, 14.943], [4.529, 1.949, 14.699], [-0.081, 5.556, 9.955], [5.228, 7.973, 17.026], [8.489, 7.687, 19.046], [1.987, 3.924, 13.147], [1.042, 9.543, 13.669], [0.379, 7.499, 18.264], [7.472, 6.321, 13.896], [7.457, 8.507, 16.571], [8.562, 4.342, 12.092], [7.186, -0.309, 16.2], [4.072, 0.873, 15.956], [8.909, 5.684, 13.13], [4.071, 9.458, 18.005], [7.702, 2.483, 15.356], [5.857, 6.909, 13.605], [4.17, 4.252, 18.066], [9.833, 0.019, 13.801]]}, "run_times": ["melt and quench of 2 cells with the learned potential PET-MAD, 64 runs (168 atoms): 2,061 to 5,232 s each on 4 vCPUs (AMD EPYC, Intel Xeon).", "r²SCAN relaxation, 128 runs (168 atoms): 105 to 713 s each on 16 vCPUs (AMD EPYC, Intel Xeon).", "HSE06 single point, 3 runs (168 atoms): 410 to 518 s each on 16 vCPUs (AMD EPYC)."]}